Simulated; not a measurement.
{"formula": "Ba3LuRuIrO9", "space_group": "P6_3mc", "property": "effective masses", "method": {"name": "r²SCAN without spin–orbit coupling or phonons, as the bare bands' conductivity masses, averaged over each edge's carriers at 300 K", "program": "The DFT code and BoltzTraP2 26.3.1"}, "notes": ["A carrier's mass is the harmonic mean over directions.", "The distance to the next band is the least at one k-point, among the states within 0.1 eV of the edge.", "The masses are averaged over magnetic domains.", "Spin–orbit coupling on its heavy atoms can change the masses markedly.", "r²SCAN puts lutetium's filled 4f level too high, so it may form the valence top here or mix into it, where a real crystal's doesn't.", "The moments are held in their order, which a real crystal may have lost at 300 K. Another order, even of nearly the same energy, can halve or double a heavy mass.", "The remaining notes are on the crystal's structure and ground state.", "The magnetic orders were compared without spin–orbit coupling, which is strong on Ru, and can change which is lowest.", "r²SCAN can choose the wrong magnetic order, or give one to a crystal that really has none."], "caution": "Some of these results are doubtful; see the notes after them.", "structure": {"cell": {"a": 5.856, "c": 14.414}, "sites": [["Ba", "2a", 0, 0, 0], ["Ba", "2b", "1/3", "2/3", 0.1552], ["Ba", "2b", "1/3", "2/3", 0.8394], ["Lu", "2a", 0, 0, 0.2485], ["Ru", "2b", "1/3", "2/3", 0.4123], ["Ir", "2b", "1/3", "2/3", 0.5859], ["O", "6c", 0.1755, 0.8245, 0.3376], ["O", "6c", 0.1749, 0.8251, 0.6655], ["O", "6c", 0.49, 0.51, 0.4977]], "relaxed_in": "r²SCAN", "starting_structure": "a calculated one from the Materials Project"}, "values": {"electron_mass_mₑ": 5.3, "electron_masses_by_direction_mₑ": {"in the ab plane": 6.2, "along c": 4.1}, "electron_density_of_states_mass_mₑ": 5.4, "effective_density_of_conduction_states_at_300_K_per_cm3": 3.1e+20, "distance_to_the_next_conduction_band_of_its_spin_eV": 0.0, "hole_mass_mₑ": 5.7, "hole_masses_by_direction_mₑ": {"in the ab plane": 4.2, "along c": 23}, "hole_density_of_states_mass_mₑ": 7.7, "effective_density_of_valence_states_at_300_K_per_cm3": 5.4e+20, "distance_to_the_next_valence_band_of_its_spin_eV": 0.0}, "ground_state": {"method": "r²SCAN", "program": "dft", "energy_above_hull_meV_per_atom": 2, "magnetic_order": "antiferromagnetic"}, "notes_on_the_results": {"notes": ["Two bands of one spin meet at the valence top, to within 5 meV.", "HSE06 puts a band edge in another valley, so the masses may differ from these.", "The gap of these bands, 0.27 eV, is well under HSE06's, 1.32, but HSE06 can overstate the gaps of such compounds, so either may be the nearer.", "The real crystal may be a metal, without these band edges.", "The magnetic cell is twice as large as the crystal's primitive cell. That folds the bands, so the next band can be the same one, brought from another wavevector.", "The remaining notes are on the crystal's structure and ground state.", "The ground state's band edges weren't searched for again with spin–orbit coupling, so its gap with that may be too wide.", "Without a U, the gap in r²SCAN of a compound with moments on an open d shell can be several times too narrow."], "on_the_method": {"known_error": "We have no test on magnets or on bands as narrow as its electrons' and holes', whose masses depend strongly on the functional, and whose real carriers often hop as small polarons."}}, "run_times": {"this_property": ["r²SCAN single point with band energies, 7 runs (60 atoms, 72 k-points, spin-polarised): from 2.7 min (bands at 18 k-points) to 18 min (bands at 160 k-points) on 16 vCPUs (Intel Xeon), summing to 71 min.", "BoltzTraP2, band interpolation and Boltzmann transport (60 atoms, 30 bands, 217 irreducible k-points): 6 s on 4 vCPUs (AMD EPYC).", "Together these used 19 vCPU-hours."]}}